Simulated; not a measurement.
{"formula": "BiMg2InO6", "space_group": "R3", "property": "electric field gradients and quadrupole couplings", "method": {"name": "r²SCAN", "program": "dft", "known_error": "In our tests on 74 crystals, 83 quadrupole couplings of various elements lay typically 10% from the measured ones, and within 25% four times in five, though small ones can be far off."}, "notes": ["The gradients are for atoms at rest. Vzz is the tensor's principal value of largest size. A coupling is the size of eQVzz/h, for the isotope's tabulated quadrupole moment Q (Stone, IAEA, INDC(NDS)-0833, 2021, and for Bi arXiv:2503.19488). A site's number counts its element's sites in the structure's order. The gradients are calculated with harder PAW data than usual, which can change the gradients at elements other than Bi by about a tenth.", "Spin–orbit coupling is left out, which can move the gradients at and beside Bi and In. In our tests it moved some heavy elements' by next to nothing, and Bi's in Bi₂Se₃ by over half.", "The remaining notes are on the crystal's structure and ground state.", "The gap of an oxide of Zn, Cd, In or tetravalent Sn in r²SCAN is often half the real one."], "values": {"sites": {"Bi": {"Vzz_1e21_V_per_m2": 6.17, "asymmetry": 0.0, "Vzz_axis": "along c", "isotope": "209Bi", "quadrupole_coupling_size_MHz": 62.9, "highest_NQR_line_MHz": 10.5}, "Mg1": {"Vzz_1e21_V_per_m2": 0.49, "asymmetry": 0.0, "isotope": "25Mg", "quadrupole_coupling_size_MHz": 2.36, "highest_NQR_line_MHz": 0.707}, "Mg2": {"Vzz_1e21_V_per_m2": 0.69, "asymmetry": 0.0, "isotope": "25Mg", "quadrupole_coupling_size_MHz": 3.33, "highest_NQR_line_MHz": 1.0}, "In": {"Vzz_1e21_V_per_m2": 5.92, "asymmetry": 0.0, "isotope": "115In", "quadrupole_coupling_size_MHz": 110, "highest_NQR_line_MHz": 18.4}, "O1": {"Vzz_1e21_V_per_m2": 10.9, "asymmetry": 0.2, "isotope": "17O", "quadrupole_coupling_size_MHz": 6.74, "highest_NQR_line_MHz": 2.01}, "O2": {"Vzz_1e21_V_per_m2": 7.99, "asymmetry": 0.4, "isotope": "17O", "quadrupole_coupling_size_MHz": 4.94, "highest_NQR_line_MHz": 1.44}}}, "structure": {"cell": {"a": 5.339, "c": 14.292}, "sites": [["Bi", "3a", 0, 0, 0], ["Mg", "3a", 0, 0, 0.2075], ["Mg", "3a", 0, 0, 0.7063], ["In", "3a", 0, 0, 0.4935], ["O", "9b", 0.0332, 0.3615, 0.2709], ["O", "9b", 0.0457, 0.6826, 0.7693]], "relaxed_in": "r²SCAN", "starting_structure": "a calculated one from the Alexandria database"}, "ground_state": {"method": "r²SCAN", "program": "dft", "energy_above_hull_meV_per_atom": 0, "magnetic_order": "none"}, "notes_on_the_results": {"notes": ["By Löwdin's projections, Bi's p orbital along the axis of Vzz holds 0.58 electrons, and the two across it 0.58 each on average. These counts move charge from anions to cations, so they compare only between sites with like neighbours, and to about 0.03 electron. In our tests an imbalance of under 0.2 electron followed the gradient poorly."]}, "run_times": {"this_property": ["r²SCAN single point with electric field gradients (10 atoms, 7×7×7 k-mesh, 800 eV cutoff): 35 s on 4 vCPUs (AMD EPYC).", "r²SCAN single point (10 atoms, 7×7×7 k-mesh): 18 s on 4 vCPUs (AMD EPYC).", "Together these used 3.5 vCPU-minutes."]}}